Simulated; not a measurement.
{"formula": "LaMg3Ni2", "space_group": "C2/m", "property": "orbital make-up of the electronic states", "method": {"name": "r²SCAN, with Löwdin's projections of the states", "program": "our DFT code", "known_error": "In our tests on 61 crystals, our DFT code and VASP agreed within 0.05 eV on a centre and 1 point on a share nine times in ten, but another choice of orbitals often changes a share by 10 to 60% of itself, and typically moves a centre by 0.1 eV, or by 0.3 for an early metal's d and 0.7 for a metal's p."}, "notes": ["Our DFT code projects the states on free atoms' orbitals, made orthogonal by Löwdin's method, and our own script averages over energy, so counts and shares are approximate.", "A shell's centre is the mean energy of the middle 80% of its filled states, over all its element's atoms, and its marks are the means around their 10% and 90% points. Its count includes its share of the bonds, so a formally empty shell has one too.", "Energies are from the Fermi level, and states are counted down to −12 eV, or −17 for La 5d. A shell may have gaps between its marks, so its centre is a mean and needn't be a level. Weight in a distant band can pull a mark far out, and the centre too.", "Densities of states are of both spins, and are converged to about 5%, except beside narrow peaks and in dips. Those at the Fermi level are averaged over about 0.1 eV, so beside a steep edge they take in its tail.", "The d shell of La is wide enough to take in part of the neighbours' states, so its weight in the filled states and at the Fermi level can be too high.", "The f shell of La is empty in the free atom, so its count is mixed in from other states, and its weight in the filled states and at the Fermi level depends much on the projection."], "caution": "Some of these results are doubtful; see the notes after them.", "structure": {"cell": {"a": 16.327, "b": 4.009, "c": 8.594, "beta": 120.31}, "sites": [["La", "4i", 0.1385, 0, 0.1944], ["Mg", "4i", 0.0368, 0, 0.7017], ["Mg", "4i", 0.3212, 0, 0.0927], ["Mg", "4i", 0.3824, 0, 0.4898], ["Ni", "4i", 0.2075, 0, 0.7341], ["Ni", "4i", 0.4993, 0, 0.138]], "relaxed_in": "r²SCAN", "starting_structure": "a calculated one from the Alexandria database"}, "values": {"filled_shells": {"La 5d": {"electrons_per_atom": 2.6, "centre_eV": -1.99, "lower_mark_eV": -3.8, "upper_mark_eV": -0.4}, "La 4f": {"electrons_per_atom": 0.2, "centre_eV": -1.41, "lower_mark_eV": -2.5, "upper_mark_eV": -0.3}, "Ni 3d": {"electrons_per_atom": 9.0, "centre_eV": -1.7, "lower_mark_eV": -2.4, "upper_mark_eV": -1.1}}, "states_at_the_fermi_level_per_eV_per_atom": 0.5, "mean_states_per_eV_per_atom_in_ranges_from_the_fermi_level": {"−1.5 to 0 eV": 1.04, "−0.3 to 0 eV": 0.48, "0 to 0.3 eV": 0.56, "0 to 1.5 eV": 0.62}, "shares_at_the_fermi_level_percent": {"La 5d": 26, "Ni 3d": 25, "La 4f": 3, "the rest": 47}, "states_at_the_fermi_level_per_eV_per_atom_of_its_element": {"La 5d": 0.78, "La 4f": 0.083, "Ni 3d": 0.37}}, "ground_state": {"method": "r²SCAN", "program": "our DFT code", "energy_above_hull_meV_per_atom": 80, "magnetic_order": "none"}, "notes_on_the_results": {"notes": ["Within 1.5 eV of the Fermi level the density of states, per eV and atom and averaged over about 0.1 eV, is highest (3.53) at the lower end of that range. Within 1.5 eV of the Fermi level it is lowest (0.47) at −0.20 eV.", "The rest of the states lies in shells that aren't named, such as most elements' outer s, or in no orbital, as between the atoms. At the Fermi level it is so large that the named shells are a poor description. Most metals' empty p shells aren't projected on, so their neighbours' counts and shares take in part of that weight."]}, "run_times": {"this_property": ["Our DFT code, r²SCAN single point with density of states (12 atoms, 9×9×9 k-mesh, 17×17×17 k-mesh for the density of states): 2.2 min on 16 vCPUs (AMD EPYC)."]}}